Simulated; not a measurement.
{"formula": "K2YNb5O15", "space_group": "P4/mbm", "property": "effective masses", "method": {"name": "r²SCAN without spin–orbit coupling or phonons, as the bare bands' conductivity masses, averaged over each edge's carriers at 300 K", "program": "The DFT code and BoltzTraP2 26.3.1", "known_error": "We have no test on bands as narrow as its holes', whose masses depend strongly on the functional, and whose real carriers often hop as small polarons, while in our tests the electrons' masses of 12 semiconductors were 8% off HSE06's."}, "notes": ["A carrier's mass is the harmonic mean over directions.", "The distance to the next band is the least at one k-point, among the states within 0.1 eV of the edge.", "Coordinates of k are in the reciprocal axes of the conventional cell.", "The remaining notes are on the crystal's structure and ground state.", "The gap in r²SCAN is typically 20 to 30% too narrow, by our tests."], "values": {"electron_mass_mₑ": 1.1, "electron_masses_by_direction_mₑ": {"in the ab plane": 3.0, "along c": 0.48}, "electron_density_of_states_mass_mₑ": 2.8, "effective_density_of_conduction_states_at_300_K_per_cm3": 1.2e+20, "conduction_bottom_at": "near k = (0.22, 0.22, 0)", "distance_to_the_next_conduction_band_eV": 0.0, "hole_mass_mₑ": 4.4, "hole_masses_by_direction_mₑ": {"in the ab plane": 9.8, "along c": 2.1}, "hole_density_of_states_mass_mₑ": 6.3, "effective_density_of_valence_states_at_300_K_per_cm3": 4e+20, "valence_top_at": "near k = (0.33, 0.33, 0.5)", "distance_to_the_next_valence_band_eV": 0.0}, "structure": {"cell": {"a": 12.556, "c": 3.901}, "sites": [["K", "4g", 0.1703, 0.6703, 0], ["Y", "2a", 0, 0, 0], ["Nb", "2c", 0, 0.5, 0.5], ["Nb", "8j", 0.0764, 0.2124, 0.5], ["O", "2d", 0, 0.5, 0], ["O", "4h", 0.283, 0.783, 0.5], ["O", "8i", 0.0774, 0.1871, 0], ["O", "8j", 0.0017, 0.658, 0.5], ["O", "8j", 0.0592, 0.8688, 0.5]], "relaxed_in": "r²SCAN", "starting_structure": "a calculated one from the Materials Cloud three-dimensional crystals database, as copied in the data set Massive Atomic Diversity"}, "ground_state": {"method": "r²SCAN", "program": "dft", "energy_above_hull_meV_per_atom": 33, "magnetic_order": "none"}, "notes_on_the_results": {"notes": ["The remaining notes are on the crystal's structure and ground state.", "Another structure of this formula, one from the Materials Project in space group Cmmm, lies 17 meV per atom below the crystal."]}, "run_times": {"this_property": ["r²SCAN single point with band energies, 6 runs (46 atoms, 16 k-points): from 22 s (bands at 21 k-points) to 2.5 min (bands at 320 k-points) on 16 vCPUs (Intel Xeon), summing to 8.3 min.", "r²SCAN single point with band energies (46 atoms, 16 k-points, bands at 2 k-points): 33 s on 4 vCPUs (Intel Xeon).", "BoltzTraP2, band interpolation and Boltzmann transport (46 atoms, 16 bands, 276 irreducible k-points): 7 s on 4 vCPUs (Intel Xeon).", "Together these used 2.2 vCPU-hours."]}}